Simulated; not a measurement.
{"material": "amorphous SiO₂/largely crystalline HfO₂ with an oxide layer of 75% Nb and 25% La", "family": "dipole layers between amorphous silica and largely crystalline hafnia", "design": {"dopant": "Nb", "codopant": "La", "share": 25}, "added_cations_1e14_per_cm2": {"La": 1.81, "Nb": 5.44}, "method": "Learned potentials made this structure. NEP89 quenched the two films, and PET-MAD relaxed them, and then, with every mass set to 25 u, melted the middle of the stack at 5000 K, held it at 3200 K for 4.5 ps, cooled it to 1400 K in 9 ps and then to 100 K, and relaxed it. r²SCAN at 500 eV (PAW, Γ point, dipole correction) then relaxed it for up to 12 steps, towards 0.12 eV/Å. Atoms tagged 0 stayed where the potentials put them, and those tagged 2 moved as one body. The undoped stacks' and crystalline oxides' values were calculated beforehand in the DFT code, with the same PAW files. A threshold shift is the vacuum step of a blank, which is the same stack with a layer of HfO₂, less this stack's.", "check_against_measurements": "This method missed its check: for six elements, differences between mean shifts were 0.32 V off, where 0.25 was allowed and predicting no change gives 0.44. That supports a large change's direction, and not its size. The other quantities are unchecked. No measured shift was compared for Nb.", "limits": "There is no silicon channel, gate metal or fixed charge, and the layer was put at the interface by hand. The potentials have no explicit long-range electrostatics. PET-MAD's energies favour large dipoles more than r²SCAN's do, so it probably exaggerates differences between layers. The slab's free faces can set its gap. The melt's height is fixed by an assumed volume for each oxide, which the added thickness mostly repeats.", "note": "This is one small glass. Its step scatters from glass to glass by 0.6 to 1.2 V, depending on the layer, so only the mean of many is a prediction. A state's shares are as the DFT code divides it among the atoms, and another division would give other shares.", "zero_of_the_shifts": "The blank only adds HfO₂ to HfO₂, which should shift nothing, yet its vacuum step lies 0.26 ± 0.05 V from that of the stack with no layer, for an unknown cause. So the zero of these shifts is unsure by about that much, and those from the blank were mostly more negative than the measured ones. This layer's mean shift is negative from the blank and positive from the stack with no layer, so the calculation doesn't show which way it moves a threshold.", "threshold_shift_of_all_cells_V": {"mean": -0.256, "standard_error": 0.071, "cells": 127, "mean_from_the_stack_with_no_layer": 0.009}, "r2SCAN": {"vacuum_step_hafnia_less_silica_eV": 0.539, "slab_gap_eV": 2.615, "highest_filled_state_shares": {"Si": 0.0, "O": 0.96, "Hf": 0.04, "Nb": 0.0, "La": 0.0}, "lowest_empty_state_shares": {"Si": 0.01, "O": 0.31, "Hf": 0.02, "Nb": 0.65, "La": 0.01}, "threshold_shift_V": -2.391, "largest_force_left_eV_per_angstrom": 0.089, "dopants": {"La": {"effective_coordination_number": 5.19, "oxygen_bond_angstrom": 2.433, "share_of_its_oxygens_on_Si": 0.73, "share_of_its_oxygens_on_Hf": 0.36}, "Nb": {"effective_coordination_number": 4.35, "oxygen_bond_angstrom": 1.901, "share_of_its_oxygens_on_Si": 0.26, "share_of_its_oxygens_on_Hf": 0.78}}, "Si_O_Si_bridges": 40, "oxygens_on_one_Si": 16, "O_O_bonds": 0}, "structure_from_the_learned_potentials": {"cell_angstrom": [10.5, 10.5, 30.0], "elements": "Si Si Si O O O O O Si O O O O O O O O O Si O Si O O O Si O O O O O Si O Si O O Si Si O Si Si Si O O O Si O O O Si O O Si O Si Si O O O O O O O O Si O O O Si Si O Si Si Hf O O Hf Hf O Hf O O O O O O Hf O Hf O Hf Hf O O Hf Hf O O O O Hf O O Hf O O O O Hf Hf Hf O Hf O O O O O Hf O O O O O Hf O Hf Hf O Hf O O O Hf O Hf O O O O O Hf O O O Nb Nb La La O O O O Nb O O O O Nb Nb O O O O O Nb O O O O O", "tags": "10100011001001011011010010101011010110001111011001101101000110010101100012212221222112122222121212221112112111221111212111212122111122222121112111111111111111111111111111", "positions_angstrom": [[5.24, 9.652, 10.951], [5.356, 6.507, 6.048], [5.416, 1.875, 9.366], [4.18, 5.397, 5.887], [1.628, 4.806, 5.815], [1.114, 8.47, 7.982], [4.822, 3.213, 10.059], [5.006, 8.446, 15.514], [8.049, 5.33, 6.26], [6.78, 2.412, 8.713], [8.914, 10.422, 12.621], [6.089, 2.103, 6.196], [2.906, 4.525, 8.111], [1.766, 0.74, 10.42], [0.042, 10.028, 6.183], [0.066, 4.569, 12.134], [6.391, 5.587, 10.36], [6.75, 5.894, 5.455], [2.799, 5.62, 9.337], [7.926, 3.738, 14.51], [1.043, 8.726, 6.39], [5.424, 8.326, 9.937], [2.514, 9.02, 5.831], [9.442, 9.755, 8.516], [0.584, 1.657, 9.752], [4.476, 9.098, 7.734], [3.693, 9.735, 11.423], [7.927, 3.803, 6.768], [9.918, 7.455, 12.299], [8.487, 1.21, 6.965], [0.28, 4.553, 10.581], [1.342, 9.468, 12.676], [0.017, 8.71, 9.14], [2.865, 4.77, 13.397], [3.513, 2.834, 6.174], [2.298, 0.007, 11.801], [9.264, 1.51, 12.234], [0.571, 7.324, 5.729], [4.574, 1.642, 6.547], [4.758, 7.742, 8.568], [5.327, 4.535, 10.866], [9.766, 1.403, 10.667], [6.374, 9.256, 12.024], [5.617, 0.619, 10.356], [0.358, 5.767, 6.168], [0.922, 3.224, 9.91], [0.888, 8.707, 10.459], [5.62, 6.753, 7.631], [9.351, 6.058, 8.694], [1.369, 5.683, 10.049], [9.319, 4.978, 9.893], [4.083, 9.208, 6.153], [3.769, 5.424, 10.864], [3.296, 6.045, 12.518], [9.804, 0.37, 7.387], [9.434, 7.487, 9.446], [4.896, 7.964, 5.429], [0.142, 5.61, 7.789], [4.504, 1.344, 8.152], [7.855, 2.287, 12.26], [4.585, 6.822, 13.192], [0.369, 1.413, 8.092], [4.37, 0.25, 5.729], [7.163, 4.797, 15.537], [9.456, 5.36, 5.433], [2.097, 7.048, 12.227], [3.315, 7.041, 8.734], [0.836, 8.072, 11.984], [4.955, 6.994, 14.837], [8.207, 6.273, 7.58], [3.06, 4.377, 6.488], [7.349, 2.369, 7.177], [10.153, 9.755, 17.451], [9.842, 5.241, 24.515], [6.345, 8.047, 24.57], [8.062, 0.291, 20.216], [1.095, 9.199, 24.139], [9.844, 10.49, 24.516], [8.093, 3.948, 24.144], [3.772, 3.944, 16.979], [1.094, 7.729, 22.749], [1.092, 5.204, 22.557], [2.842, 5.241, 24.511], [2.808, 7.952, 17.309], [0.442, 0.147, 15.702], [2.844, 1.365, 23.041], [4.28, 2.402, 14.134], [8.096, 9.198, 24.144], [6.341, 2.798, 24.571], [6.343, 1.362, 23.046], [1.093, 3.949, 24.139], [8.091, 2.477, 22.757], [2.741, 1.365, 20.943], [2.844, 6.615, 23.041], [1.411, 0.011, 20.249], [4.602, 10.454, 22.558], [4.595, 5.797, 18.542], [2.845, 8.051, 24.566], [4.599, 5.205, 22.559], [4.594, 3.948, 24.141], [1.213, 6.109, 18.652], [2.889, 6.28, 20.861], [1.14, 7.318, 20.309], [8.094, 7.728, 22.755], [8.242, 9.696, 15.441], [7.001, 7.632, 17.445], [8.093, 5.201, 22.561], [4.539, 5.225, 20.498], [6.369, 2.731, 13.575], [3.964, 9.446, 17.198], [4.596, 7.729, 22.753], [9.841, 1.362, 23.044], [5.184, 8.955, 18.84], [8.592, 6.04, 18.75], [3.857, 6.013, 15.5], [8.176, 2.066, 19.028], [8.093, 10.452, 22.561], [8.367, 5.129, 20.44], [6.343, 5.239, 24.518], [0.408, 8.918, 19.127], [6.341, 0.751, 14.058], [3.245, 0.166, 18.708], [1.092, 10.454, 22.557], [8.024, 7.696, 15.781], [9.847, 8.05, 24.567], [4.44, 1.337, 19.882], [4.597, 9.199, 24.142], [1.091, 2.478, 22.75], [10.091, 5.792, 17.4], [4.125, 3.383, 19.787], [7.616, 8.8, 20.205], [8.699, 5.688, 15.748], [6.345, 6.612, 23.045], [4.594, 2.479, 22.752], [9.843, 6.613, 23.043], [6.344, 10.489, 24.52], [2.845, 10.491, 24.509], [6.264, 1.064, 20.785], [2.842, 2.801, 24.565], [8.528, 10.21, 18.299], [2.812, 5.963, 17.304], [1.877, 2.813, 15.242], [9.844, 2.8, 24.568], [9.831, 6.6, 20.971], [5.513, 3.737, 18.149], [3.663, 3.837, 14.993], [7.723, 7.144, 11.542], [10.421, 4.114, 14.309], [6.954, 4.338, 17.096], [5.58, 4.111, 12.368], [6.259, 6.496, 20.771], [2.291, 8.864, 20.742], [6.517, 7.773, 19.22], [0.55, 1.031, 18.473], [10.331, 1.978, 13.354], [9.826, 7.817, 16.743], [3.178, 0.199, 15.766], [1.825, 0.972, 14.801], [9.894, 2.538, 18.926], [9.854, 3.822, 20.303], [6.512, 4.217, 19.759], [6.439, 6.297, 15.156], [2.472, 1.08, 12.975], [1.217, 5.45, 16.128], [7.512, 9.888, 13.708], [9.918, 0.942, 20.793], [10.002, 3.711, 17.473], [5.661, 4.04, 15.069], [5.423, 1.914, 18.11], [7.6, 7.925, 13.746]]}, "structure_after_r2SCAN": {"cell_angstrom": [10.5, 10.5, 30.0], "elements": "Si Si Si O O O O O Si O O O O O O O O O Si O Si O O O Si O O O O O Si O Si O O Si Si O Si Si Si O O O Si O O O Si O O Si O Si Si O O O O O O O O Si O O O Si Si O Si Si Hf O O Hf Hf O Hf O O O O O O Hf O Hf O Hf Hf O O Hf Hf O O O O Hf O O Hf O O O O Hf Hf Hf O Hf O O O O O Hf O O O O O Hf O Hf Hf O Hf O O O Hf O Hf O O O O O Hf O O O Nb Nb La La O O O O Nb O O O O Nb Nb O O O O O Nb O O O O O", "tags": "10100011001001011011010010101011010110001111011001101101000110010101100012212221222112122222121212221112112111221111212111212122111122222121112111111111111111111111111111", "positions_angstrom": [[5.21, 9.646, 10.924], [5.356, 6.507, 6.048], [5.411, 1.879, 9.37], [4.18, 5.397, 5.887], [1.628, 4.806, 5.815], [1.114, 8.47, 7.982], [4.821, 3.215, 10.063], [4.907, 8.388, 15.345], [8.049, 5.33, 6.26], [6.78, 2.412, 8.713], [8.864, 10.353, 12.545], [6.089, 2.103, 6.196], [2.906, 4.525, 8.111], [1.778, 0.692, 10.28], [0.042, 10.028, 6.183], [0.002, 4.554, 12.137], [6.345, 5.626, 10.209], [6.75, 5.894, 5.455], [2.785, 5.62, 9.335], [7.856, 3.657, 14.462], [1.043, 8.726, 6.39], [5.453, 8.335, 9.91], [2.514, 9.02, 5.831], [9.442, 9.755, 8.516], [0.587, 1.655, 9.731], [4.476, 9.098, 7.734], [3.65, 9.672, 11.326], [7.927, 3.803, 6.768], [9.882, 7.482, 12.281], [8.487, 1.21, 6.965], [0.256, 4.546, 10.596], [1.328, 9.511, 12.658], [0.017, 8.71, 9.14], [2.817, 4.727, 13.25], [3.513, 2.834, 6.174], [2.287, -0.0, 11.687], [9.24, 1.434, 12.182], [0.571, 7.324, 5.729], [4.574, 1.642, 6.547], [4.758, 7.742, 8.568], [5.34, 4.569, 10.812], [9.778, 1.346, 10.629], [6.308, 9.266, 12.022], [5.597, 0.62, 10.351], [0.358, 5.767, 6.168], [0.904, 3.22, 9.917], [0.879, 8.713, 10.461], [5.62, 6.753, 7.631], [9.351, 6.058, 8.694], [1.355, 5.673, 10.047], [9.305, 4.968, 9.874], [4.083, 9.208, 6.153], [3.755, 5.423, 10.814], [3.248, 6.037, 12.44], [9.804, 0.37, 7.387], [9.443, 7.487, 9.432], [4.896, 7.964, 5.429], [0.142, 5.61, 7.789], [4.504, 1.344, 8.152], [7.845, 2.235, 12.19], [4.559, 6.794, 13.062], [0.369, 1.413, 8.092], [4.37, 0.25, 5.729], [7.076, 4.716, 15.476], [9.456, 5.36, 5.433], [2.065, 7.072, 12.2], [3.315, 7.041, 8.734], [0.803, 8.093, 11.994], [4.888, 6.924, 14.71], [8.207, 6.273, 7.58], [3.06, 4.377, 6.488], [7.349, 2.369, 7.177], [9.974, 9.702, 17.271], [9.647, 5.202, 24.294], [6.151, 8.009, 24.349], [7.862, 0.247, 20.016], [0.901, 9.16, 23.918], [9.649, 10.452, 24.295], [7.898, 3.91, 23.923], [3.603, 3.881, 16.807], [0.899, 7.69, 22.528], [0.898, 5.166, 22.336], [2.648, 5.203, 24.29], [2.624, 7.909, 17.06], [0.313, 0.076, 15.527], [2.649, 1.327, 22.82], [4.252, 2.405, 13.848], [7.901, 9.159, 23.923], [6.146, 2.76, 24.35], [6.148, 1.323, 22.825], [0.899, 3.91, 23.918], [7.897, 2.439, 22.536], [2.541, 1.334, 20.71], [2.65, 6.577, 22.82], [1.216, -0.033, 20.052], [4.408, 10.416, 22.337], [4.431, 5.762, 18.339], [2.65, 8.013, 24.345], [4.404, 5.167, 22.338], [4.4, 3.91, 23.92], [1.083, 6.065, 18.495], [2.719, 6.244, 20.655], [0.986, 7.292, 20.152], [7.9, 7.69, 22.534], [8.244, 9.621, 15.37], [6.839, 7.662, 17.206], [7.898, 5.163, 22.34], [4.364, 5.175, 20.29], [6.334, 2.697, 13.484], [3.805, 9.384, 16.985], [4.402, 7.691, 22.532], [9.647, 1.324, 22.822], [4.988, 8.818, 18.606], [8.34, 6.087, 18.577], [3.769, 5.936, 15.336], [7.982, 2.017, 18.788], [7.898, 10.414, 22.34], [8.15, 5.098, 20.251], [6.148, 5.2, 24.297], [0.232, 8.867, 18.948], [6.343, 0.751, 14.073], [3.094, 0.12, 18.468], [0.898, 10.416, 22.336], [7.96, 7.6, 15.655], [9.652, 8.012, 24.346], [4.245, 1.292, 19.672], [4.403, 9.16, 23.92], [0.897, 2.439, 22.529], [9.937, 5.735, 17.344], [3.948, 3.334, 19.56], [7.385, 8.764, 20.012], [8.606, 5.608, 15.64], [6.15, 6.574, 22.824], [4.4, 2.441, 22.53], [9.648, 6.575, 22.822], [6.15, 10.45, 24.299], [2.65, 10.453, 24.288], [6.072, 1.025, 20.561], [2.647, 2.763, 24.344], [8.347, 10.148, 18.115], [2.658, 5.929, 17.125], [1.846, 2.72, 15.063], [9.65, 2.762, 24.347], [9.65, 6.556, 20.751], [5.345, 3.672, 17.946], [3.587, 3.757, 14.82], [7.66, 7.136, 11.51], [10.337, 4.031, 14.346], [6.884, 4.327, 17.045], [5.699, 4.218, 12.308], [6.09, 6.436, 20.57], [2.136, 8.848, 20.55], [6.366, 7.687, 19.002], [0.356, 0.972, 18.262], [10.319, 1.858, 13.307], [9.734, 7.718, 16.623], [3.034, 0.102, 15.487], [1.661, 0.88, 14.568], [9.702, 2.473, 18.726], [9.633, 3.814, 20.056], [6.308, 4.153, 19.589], [6.359, 6.195, 15.006], [2.451, 1.134, 12.779], [1.053, 5.402, 15.983], [7.471, 9.874, 13.679], [9.716, 0.941, 20.567], [9.847, 3.654, 17.26], [5.59, 3.904, 15.05], [5.264, 1.852, 17.901], [7.513, 7.902, 13.655]]}, "run_times": ["melt and quench of 2 cells with the learned potential PET-MAD, 64 runs (170 atoms): 2,543 to 5,488 s each on 4 vCPUs (AMD EPYC, Intel Xeon).", "r²SCAN relaxation, 128 runs (170 atoms): 110 to 845 s each on 16 vCPUs (AMD EPYC, Intel Xeon).", "HSE06 single point, 4 runs (170 atoms): 463 to 545 s each on 16 vCPUs (AMD EPYC)."]}